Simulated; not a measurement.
{"formula": "HgAl2Cl8", "space_group": "C2/c", "property": "spin–orbit splittings at the band edges", "method": {"name": "r²SCAN with spin–orbit coupling", "program": "dft", "known_error": "In our tests on 11 semiconductors with no atom heavier than tellurium, r²SCAN's split-off energies were typically 5% under the measured ones (in Carrier and Wei, arXiv:cond-mat/0403409), while its gaps are usually too narrow, and its spin splittings have had only one test against measurement (Sakano et al., arXiv:1205.3005)."}, "notes": ["The bands, and so the gap, were made self-consistent with spin–orbit coupling, with no atom moved.", "The crystal has an inversion, which with time reversal keeps every level twofold, so no band's spins are split.", "The remaining notes are on the crystal's structure and ground state.", "The gap of a halide in r²SCAN+rVV10 is typically 25 to 35% too narrow, by our tests."], "caution": "The crystal's structure or ground state is in some doubt; see the notes after the results.", "structure": {"cell": {"a": 17.164, "b": 7.723, "c": 11.791, "beta": 132.18}, "sites": [["Hg", "4e", 0, 0.0319, 0.25], ["Al", "8f", 0.0913, 0.2644, 0.0341], ["Cl", "8f", 0.07, 0.234, 0.6779], ["Cl", "8f", 0.0996, 0.2706, 0.2268], ["Cl", "8f", 0.1632, 0.4896, 0.0425], ["Cl", "8f", 0.166, 0.0297, 0.0423]], "relaxed_in": "r²SCAN+rVV10", "starting_structure": "a calculated one from the Alexandria database"}, "values": {"r²SCAN_gap_without_the_coupling_eV": 3.07, "r²SCAN_gap_with_the_coupling_eV": 3.06, "valence_top_at": "Γ", "conduction_bottom_at": "Γ", "valence_spin_splitting_meV": 0, "valence_spin_splitting_coefficient_α_eV_Å": 0, "conduction_spin_splitting_meV": 0, "conduction_spin_splitting_coefficient_α_eV_Å": 0}, "ground_state": {"method": "r²SCAN+rVV10", "program": "dft", "energy_above_hull_meV_per_atom": 31, "magnetic_order": "none"}, "notes_on_the_results": {"notes": ["Without the coupling, neither edge is a threefold level that lies clear of the other bands, so no split-off energy is given.", "The remaining notes are on the crystal's structure and ground state.", "The crystal's relaxation moved far from the starting structure."]}, "run_times": {"this_property": ["r²SCAN single point (22 atoms, 18 k-points): 17 s on 4 vCPUs (Intel Xeon).", "r²SCAN single point (22 atoms, 75 k-points): 8 s on 16 vCPUs (AMD EPYC).", "r²SCAN single point with band energies, 2 runs (22 atoms, 18 k-points): 10 s (bands at 46 k-points) and 15 s (bands at 13 k-points) on 16 vCPUs.", "r²SCAN+SOC single point with band energies (22 atoms, 18 k-points, with a search for the band edges over many further k-points): 14 s on 16 vCPUs (AMD EPYC).", "Together these used 14 vCPU-minutes."]}}